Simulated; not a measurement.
{"formula": "HfO2", "space_group": "P2_1/c", "property": "a structure, formation energy and energy above competing phases from up to four learned potentials", "method": {"name": "a look by learned potentials, starting from the crystal as relaxed in r²SCAN", "program": "UPET 0.3.1; MACE 0.3.16; ASE 3.30", "run_in": "the learned potential PET-MAD", "as_run": ["Learned potentials relaxed the crystal again, with its symmetry kept, so the structure and all values here come from their relaxations and not from DFT's. They give no moments and no gap. This is PET-MAD's structure."], "in_general": "Up to four learned potentials, and not DFT, relax the crystal, its elements and its likeliest competing phases: PET-MAD 1.6 and PET-OMATPES, which learned r²SCAN, and PET-OMat and MACE-MPA-0, which learned PBE. The first that suits it gives the values. None has dispersion or tells magnetic orders apart. For nine in ten dense, nonmagnetic crystals, volume was within 1% of r²SCAN's, and energy above competing phases within 25 meV per atom. ASE relaxes each structure, and our own scripts compare their energies. A gas is taken as a solid, with a fixed correction to r²SCAN's gas in the potentials that learned that functional."}, "notes": ["potential | learned from | space group | volume (Å³ per atom) | formation energy (eV per atom) | height above the lowest mixture (meV per atom) | height above the formula's lowest other listed structure (meV per atom)", "Fixed settings of the potentials' relaxations of a crystal and its competing phases, unless a run says otherwise: BFGS moves the atoms and the cell together, in steps of up to 0.15 Å, until the forces are under 0.003 eV/Å or ten energies in a row lie within 0.04 meV per atom. It stops after 300 steps, or fewer in a cell of over 20 atoms, and has then settled only if its energy moved by under 2 meV per atom in the last fifth of those steps."], "caution": "Some of these results are doubtful; see the notes after them.", "structure": {"cell": {"a": 5.114, "b": 5.181, "c": 5.296, "beta": 99.49}, "sites": [["Hf", "4e", 0.2238, 0.0419, 0.2919], ["O", "4e", 0.0521, 0.7424, 0.5214], ["O", "4e", 0.4302, 0.1665, 0.6558]], "relaxed_in": "r²SCAN", "starting_structure": "a measured one from the Crystallography Open Database"}, "values": {"volume_in_a_learned_potential_at_its_own_relaxed_structure_in_Å³_per_atom": 11.57, "formation_energy_in_a_learned_potential_at_its_own_relaxed_structures_in_eV_per_atom": -3.81, "energy_above_competing_phases_in_a_learned_potential_at_its_own_relaxed_structures_in_meV_per_atom": -402}, "notes_on_the_results": {"notes": ["Learned potentials relaxed the crystal again, with its symmetry kept, so the structure and all values here come from their relaxations and not from DFT's. They give no moments and no gap. This is PET-MAD's structure.", "Relaxed HfO₂: space group P2_1/c, 12 atoms in the primitive cell, 11.57 Å³ per atom, 10.07 g/cm³", "{\"group\": \"P2_1/c\", \"cell\": {\"a\": 5.128, \"b\": 5.172, \"c\": 5.309, \"beta\": 99.64}, \"sites\": [[\"Hf\", \"4e\", 0.2239, 0.0421, 0.2918], [\"O\", \"4e\", 0.051, 0.7436, 0.523], [\"O\", \"4e\", 0.4333, 0.1734, 0.6497]]}", "Neighbours: Hf has 7 O at 2.04 to 2.25 Å. O1 has 4 Hf at 2.14 to 2.25 Å. O2 has 3 Hf (1 at 2.04, 1 at 2.06 and 1 at 2.13 Å). The shortest Hf–Hf distance is 3.32 Å.", "PET-MAD | r²SCAN | P2_1/c | 11.57 | −3.810 | −402 | −10", "PET-OMATPES | r²SCAN | P2_1/c | 11.37 | −3.873 | −390 | −10", "PET-OMat | PBE | P2_1/c | 11.67 | −3.552 | −350 | 8", "MACE-MPA-0 | PBE | P2_1/c | 11.75 | −3.497 | −286 | −5", "Each potential's energies are on its own scale. It relaxed the elements too, and the listed phases that were likeliest to compete: one compound of another formula and 3 other structures of this formula. In PET-MAD the energy above these competing phases is −402 meV per atom, which is the height above the mixture.", "In PET-MAD, PET-OMATPES and PET-OMat, the lowest mixture is 95% Hf₇O₁₃ (structure by analogy, space group P-1) and 5% elemental O (based on a solid in space group C2/m), by atoms. In MACE-MPA-0, it is 95% Hf₇O₁₃ (structure by analogy, space group P-1) and 5% elemental O (based on a solid in space group Cmmm, relaxed from C2/m), by atoms. In PET-MAD and PET-OMATPES, the formula's lowest other listed structure is HfO₂ (from the Materials Project, space group Pbca). In PET-OMat and MACE-MPA-0, it is HfO₂ (structure by analogy, space group I4_1/amd).", "The two that learned PBE differ by over 40 meV per atom in a height, although their atoms are arranged alike, so at least one of them is far off here.", "Relaxing the crystal took 14 steps in PET-MAD, 17 steps in PET-OMATPES (from PET-MAD's result), 16 steps in PET-OMat and 16 steps in MACE-MPA-0."]}, "run_times": {"this_calculation": ["The learned potentials MACE-MPA-0, PET-MAD, PET-OMat and PET-OMATPES, relaxation in each, 9 runs: from 20 s (12 atoms) to 59 s (40 atoms) on 4 vCPUs (AMD EPYC), summing to 5.9 min."]}}